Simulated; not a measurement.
{"formula": "SrMgZn2", "space_group": "Pnma", "property": "relaxed structure and formation energy", "method": {"name": "r²SCAN", "program": "dft", "known_error": "On alloys and other crystals with few anions or none in our tests, it missed measured formation enthalpies by 0.05 eV per atom and volumes by 1.5% on average. Its competing phases and elements may have used any of our builds. Put on one zero, their energies agreed within 0.13 meV per atom in nine of ten, but about one magnetic run in fifty ended in another state."}, "notes": ["A learned potential took the relaxation's first steps, and DFT finished it. No distortion of lower symmetry was looked for, except any that an order of spins or orbitals brings, so the crystal may be unstable against one.", "The hull is built from a list of measured and predicted phases of these elements, in the same method. Most of those were relaxed by a learned potential and then loosely by DFT, which in a few left the potential's cell as it was.", "The states at the Fermi level are averaged over about 0.1 eV.", "A label such as Zn1 counts that element's sites, in the structure's order.", "The formation energy is relative to fcc Sr (ferromagnetic in r²SCAN, unlike the real metal; the moments lower that metal by about 8 meV per Sr atom), hcp Mg and hcp Zn.", "Our list of phases has no other structure of this formula, so none was compared."], "values": {"formation_energy_eV_per_atom": -0.19, "energy_above_hull_meV_per_atom": 13, "cohesive_energy_eV_per_atom": 1.8, "band_gap_eV": 0.0, "states_at_fermi_level_per_eV_per_atom": 0.59, "unenhanced_sommerfeld_coefficient_mJ_per_K2_per_mol_of_atoms": 1.4, "density_g_per_cm3": 4.07, "volume_Å3_per_atom": 24.77, "magnetic_order": "none", "dimensions_of_bonding": 3, "is_polar": false, "nearest_neighbours_Å": {"Zn–Zn": 2.55, "Mg–Zn": 2.81, "Sr–Zn": 3.28}, "neighbours": {"Sr": "9 Zn at 3.28 to 3.47 Å and 4 Mg (2 at 3.71 and 2 at 3.77 Å)", "Mg": "5 Zn at 2.81 to 2.89 Å, 2 Mg at 3.17 Å and 4 Sr (2 at 3.71 and 2 at 3.77 Å)", "Zn1": "2 Zn at 2.55 Å (116° apart), 2 Mg at 2.81 and 2.84 Å and 5 Sr (2 at 3.37, 2 at 3.40 and 1 at 3.47 Å)", "Zn2": "2 Zn at 2.55 Å (116° apart), 3 Mg (1 at 2.82 and 2 at 2.89 Å) and 4 Sr (1 at 3.28, 2 at 3.36 and 1 at 3.42 Å)"}, "lowest_mixture_of_other_formulas": [{"formula": "SrMg2Zn", "space_group": "Cmcm", "share_of_atoms": 0.429, "formation_energy_eV_per_atom": -0.156, "structure_is_from": "Alexandria"}, {"formula": "SrZn2", "space_group": "Imma", "share_of_atoms": 0.321, "formation_energy_eV_per_atom": -0.246, "structure_is_from": "the Materials Project"}, {"formula": "SrMgZn5", "space_group": "Pnma", "share_of_atoms": 0.25, "formation_energy_eV_per_atom": -0.232, "structure_is_by_analogy": true}], "energy_above_that_mixture_meV_per_atom": 13}, "structure": {"cell": {"a": 8.244, "b": 4.321, "c": 11.124}, "sites": [["Sr", "4c", 0.1422, 0.25, 0.1368], ["Mg", "4c", 0.4943, 0.25, 0.8956], ["Zn", "4c", 0.1668, 0.25, 0.8256], ["Zn", "4c", 0.2352, 0.25, 0.4239]], "relaxed_in": "r²SCAN", "before_relaxation": {"source": "a calculated one from the Alexandria database", "space_group": "Pnma", "cell": {"a": 8.148, "b": 4.47, "c": 11.067}, "sites": [["Sr", "4c", 0.1505, 0.25, 0.1397], ["Mg", "4c", 0.4884, 0.25, 0.897], ["Zn", "4c", 0.1559, 0.25, 0.829], ["Zn", "4c", 0.2433, 0.25, 0.4272]]}}, "notes_on_the_results": {"notes": ["The relaxed crystal is itself among the listed phases, one from Alexandria.", "No lower state came from starting with parallel spins."]}, "run_times": {"relaxation_and_ground_state": ["The learned potential PET-MAD, first guess at the structure, which DFT may not use (16 atoms): 19 s on 4 vCPUs (AMD EPYC).", "r²SCAN single point, 2 runs (16 atoms): 20 s (96 k-points, light settings) and 31 s (30 k-points, spin-polarised) on 4 vCPUs (AMD EPYC).", "r²SCAN single point, 3 runs (16 atoms): from 11 s (96 k-points, spin-polarised, light settings) to 15 s (240 k-points) on 16 vCPUs (AMD EPYC), summing to 39 s.", "r²SCAN relaxation, 2 runs (16 atoms): 14 s (120 k-points, 4 steps) and 40 s (240 k-points, 7 steps) on 16 vCPUs (AMD EPYC).", "r²SCAN single point with band energies (16 atoms, 120 k-points, bands at 135 k-points): 19 s on 16 vCPUs (AMD EPYC).", "Together these used 35 vCPU-minutes."]}}